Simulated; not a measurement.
{"formula": "Cs2Hg3I8·H2O", "space_group": "Cm", "property": "band gap", "method": {"name": "HSE06, without phonons or spin–orbit coupling, but for the values that name the coupling", "program": "dft", "known_error": "In our tests on 150 semiconductors to which it gave 1 to 4 eV, HSE06 missed the measured gap by 0.3 eV on average, and was up to about 1 eV too narrow in ionic ones."}, "notes": ["The change that spin–orbit coupling makes to the gap is from HSE06 made self-consistent with it.", "In our tests on 16 gaps under 4 eV, HSE06 with the coupling was 0.2 eV narrower than measured on average, and it can be 1 eV narrower in an ionic crystal."], "structure": {"cell": {"a": 7.401, "b": 21.71, "c": 7.627, "beta": 107.65}, "sites": [["Cs", "4b", 0, 0.1235, 0], ["Hg", "2a", 0.2378, 0, 0.5642], ["Hg", "4b", 0.3556, 0.1955, 0.6394], ["O", "2a", 0.8173, 0, 0.8069], ["H", "2a", 0.6923, 0, 0.8232], ["H", "2a", 0.7929, 0, 0.6747], ["I", "2a", 0.3709, 0, 0.9392], ["I", "2a", 0.8806, 0, 0.3261], ["I", "4b", 0.0091, 0.3045, 1.0119], ["I", "4b", 0.4544, 0.0976, 0.444], ["I", "4b", 0.4495, 0.3103, 0.4946]], "relaxed_in": "r²SCAN+rVV10", "starting_structure": "a measured one from the Crystallography Open Database"}, "values": {"band_gap_eV": 2.57, "gap_type": "direct", "valence_top_at": "Γ", "conduction_bottom_at": "Γ", "least_direct_gap_eV": 2.57, "band_gap_with_spin_orbit_eV": 2.24, "least_direct_gap_with_spin_orbit_eV": 2.24}, "ground_state": {"method": "r²SCAN+rVV10", "program": "dft", "energy_above_hull_meV_per_atom": 0, "band_gap_eV": 1.99, "band_gap_with_spin_orbit_eV": 1.7, "magnetic_order": "none"}, "run_times": {"this_property": ["HSE06 single point with band energies (16 atoms, 20 k-points, bands at 5 k-points): 80 s on 32 vCPUs (AMD EPYC).", "HSE06 single point with band energies (16 atoms, 12 k-points, bands at 1 k-point): 48 s on 16 vCPUs (AMD EPYC).", "HSE06+SOC single point with band energies (16 atoms, 12 k-points, bands at 1 k-point): 4.4 min on 32 vCPUs (AMD EPYC).", "Together these used 3.3 vCPU-hours."]}}